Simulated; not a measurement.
{"formula": "EuIn2As2", "space_group": "P6_3/mmc", "property": "optical response and colour of a metal", "method": {"name": "r²SCAN+rVV10", "program": "dft", "known_error": "In our tests on 21 metals, its reflectance near 633 nm missed the measured one by 4 percentage points in the median, but by 19 to 28 in copper, TiN and AuAl₂, and in an earlier test by 38 in VN."}, "notes": ["The spectrum is that of independent particles, without local fields or spin–orbit coupling. The free electrons' damping isn't calculated, but taken as 0.1 eV. The transitions between bands are smeared by 0.1 eV, and their lifetimes, which would smooth peaks and dips, are left out.", "A reflectance is a flat surface's at normal incidence, and the colour is that of its mirror reflection in daylight. They and ε are means over polarisations. The film is free-standing and has that mean ε, and the sunlight is AM1.5G. The sphere is far smaller than the wavelength, and a value for a range is a mean over photon energy.", "These are the figures of the magnetic order that is given, and can change much with that order. The plasma energy and colour can be far off if the moments are false. r²SCAN+rVV10 misplaces the f levels of Eu, so the transitions from or to them are unreliable.", "The remaining notes are on the crystal's structure and ground state.", "r²SCAN can make the volume of a compound of divalent Eu 5% too small."], "caution": "Some of these results are doubtful; see the notes after them.", "values": {"unscreened_plasma_energy_of_free_electrons_eV": null, "polarisation_of_plasmon_and_onset": "none, as they are those of the mean ε", "lowest_plasmon_eV": null, "interband_onset_eV": null, "reflectance_percent": {"450 nm": 44, "550 nm": 38, "633 nm": 34, "650 nm": 34}, "permittivity_at_633_nm": {"ε1": 14, "ε2": 4.1}, "interband_ε2": {"0.5 eV": 8.1, "0.75 eV": 9.1, "1 eV": 8.6, "1.25 eV": 4.6, "1.5 eV": 3.0, "2 eV": 4.0, "3 eV": 15, "5 eV": 11}, "colour_CIELAB": {"L*": 68, "a*": -2, "b*": -7, "C*": 7}, "sunlight_absorbed_by_an_opaque_piece_percent": 63, "daylight_through_a_10_nm_film_percent": 42, "width_of_hyperbolic_range_eV": 0.0, "absorption_of_a_small_sphere_in_water_um2_per_um3": {"400 to 700 nm": 4.5, "700 to 1350 nm": 2.8}, "mean_interband_ε2_from_800_to_2500_nm": 6.9}, "structure": {"cell": {"a": 4.216, "c": 17.769}, "sites": [["Eu", "2a", 0, 0, 0], ["In", "4f", "1/3", "2/3", 0.1718], ["As", "4f", "1/3", "2/3", 0.6053]], "relaxed_in": "r²SCAN+rVV10", "starting_structure": "a measured one from the Crystallography Open Database"}, "ground_state": {"method": "r²SCAN+rVV10", "program": "dft", "energy_above_hull_meV_per_atom": 0, "magnetic_order": "ferromagnetic", "kind_of_order_is_decided_in_this_method": false}, "notes_on_the_results": {"notes": ["In this method it is a semimetal, whose few free carriers depend on how the Fermi level is smeared. Their plasma energy comes out about 0.5 eV (0.5 across c and 0.6 along c), which is too rough to count as a value, and the plasmon gets none either.", "Up to 8 eV, the mean ε₂ of the transitions between bands has local peaks of 9.4 at 0.7 eV and 23 at 3.3 eV. It is already over 1 at 0.3 eV, the lowest energy that is looked at, so no onset is given.", "At 633 nm, depending on the polarisation, it reflects 33% across c and 37% along c, a contrast of 3 points by the unrounded values.", "Between 0.5 and 5 eV, a small sphere of it in water absorbs with its most prominent peak at 1.16 eV, where its cross-section for each volume is 4.2 μm² per μm³ and ε is 8.5 + 6.5i for the polarisation that absorbs most. By 5 eV that cross-section has risen further, to 48. The sphere's plasmon needs ε₁ near −3.5 and a small ε₂.", "From 3.93 eV to 4.40 eV, ε₁ is negative for one polarisation and positive for another, and that is the widest of several such stretches. But to count as hyperbolic it has to be larger in size than ε₂ in both, and no such range is 0.05 eV wide. Within that stretch it comes nearest at 4.07 eV, where ε is −3.0 + 19i across c and 1.6 + 11i along c.", "The remaining notes are on the crystal's structure and ground state.", "The magnetic order is undecided, since the lowest states are too close to rank with confidence.", "r²SCAN puts europium's filled 4f states too high, which often closes a gap, and then makes its magnetic order unreliable. In that functional the crystal's electrons nearly fill whole bands, so the real one may well be a semiconductor.", "r²SCAN+rVV10 can choose the wrong magnetic order in a metal."]}, "run_times": {"this_property": ["r²SCAN+rVV10 single point with independent-particle optics (10 atoms, 576 k-points, 99 empty bands, spin-polarised): 69 min on 16 vCPUs (AMD EPYC)."]}}